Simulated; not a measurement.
{"formula": "CaMn2Cl6", "space_group": "C2/m", "property": "band gap", "method": {"name": "HSE06, without phonons or spin–orbit coupling", "program": "dft"}, "notes": ["The least direct gap is taken within one spin.", "Excitations within a partly filled d shell can absorb light far below this gap.", "Coordinates of k are in the reciprocal axes of the conventional cell.", "The remaining notes are on the crystal's structure and ground state.", "r²SCAN+U+rVV10 can choose the wrong magnetic order, or give one to a crystal that really has none."], "caution": "The crystal's structure or ground state is in some doubt; see the notes after the results.", "values": {"band_gap_eV": 4.91, "gap_type": "between opposite spins", "valence_top_at": "zone-boundary point k = (0, 0, 0.5)", "conduction_bottom_at": "zone-boundary point k = (1, 0, 0)", "least_direct_gap_eV": 5.29, "least_direct_gap_at": "Γ", "sizes_of_the_largest_moments_within_atomic_spheres_μB": {"Mn": 4.51}}, "structure": {"cell": {"a": 19.034, "b": 3.836, "c": 5.97, "beta": 89.86}, "sites": [["Ca", "2a", 0, 0, 0], ["Mn", "4i", 0.3337, 0, 0.5013], ["Cl", "4i", 0.1172, 0, 0.2647], ["Cl", "4i", 0.2209, 0, 0.7278], ["Cl", "4i", 0.442, 0, 0.2553]], "relaxed_in": "r²SCAN+U+rVV10 (U = 1.7 eV on Mn)", "starting_structure": "a calculated one from the Alexandria database"}, "ground_state": {"method": "r²SCAN+U+rVV10", "program": "dft", "energy_above_hull_meV_per_atom": 20, "band_gap_eV": 4.14, "magnetic_order": "ferromagnetic", "kind_of_order_is_decided_in_this_method": false}, "notes_on_the_results": {"notes": ["The valence top is in the majority spin, and the conduction bottom in the other.", "The remaining notes are on the crystal's structure and ground state.", "The crystal's relaxation moved far from the starting structure.", "The magnetic order is undecided, since an order that lay near or below parallel spins in rougher runs has no final run on this structure."], "on_the_method": {"known_error": "We have no test on such salts of divalent manganese, and in our tests on ten ionic halides without moments, to which it gave 4 to 6 eV, HSE06 was 1.1 to 2.6 eV narrower than the measured band gap."}}, "run_times": {"this_property": ["HSE06 single point with band energies (9 atoms, 24 k-points, bands at 6 k-points, spin-polarised): 30 s on 16 vCPUs (Intel Xeon)."]}}